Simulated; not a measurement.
{"formula": "BaSi2O4(OH)2·2H2O", "space_group": "P2_1/c", "property": "surface energy and band edges", "of": {"face": "(1 0 0)", "termination": "H (out of OH), with half a plane of O2H2 at 0.90 Å, H at 1.42 Å, O (out of OH) at 1.84 Å and O at 2.02 Å beneath it as cut"}, "method": {"name": "r²SCAN on a slab, with HSE06 for the band edges that are marked so", "program": "dft", "known_error": "In our tests on ten faces, ionisation energies were on average 0.4 eV off in HSE06 and 0.8 in r²SCAN, and up to 1.1 and 1.7 too low (MgO), and seven faces' affinities 0.3 and 0.4 eV off on average, and up to 0.9 and 1.2; the surface energy is untested."}, "notes": ["The band edges are the crystal's own, and leave out the face's states in the gap.", "The cut isn't flat, but goes round some atoms.", "The cut breaks 9.0 Ba–O (2.86 to 2.99 Å) bonds per nm², besides 9.0 H···O (1.66 to 1.81 Å) hydrogen bonds, for the two new faces together.", "The slab is bare and stoichiometric. A learned potential (PET-OMat) chose its cut and starting positions, from which r²SCAN relaxed it, with its middle held. A reconstruction may have been missed.", "The remaining notes are on the crystal's structure and ground state.", "The gap in r²SCAN is typically 20 to 30% too narrow, by our tests."], "caution": "Some of these results are doubtful; see the notes after them.", "structure": {"cell": {"a": 7.859, "b": 10.577, "c": 8.447, "beta": 94.83}, "sites": [["Ba", "4e", 0.2042, 0.1487, 0.1237], ["H", "4e", 0.0036, 0.6113, 0.0464], ["H", "4e", 0.0677, 0.6383, 0.726], ["H", "4e", 0.1142, 0.0833, 0.8024], ["H", "4e", 0.1681, 0.0379, 0.4949], ["H", "4e", 0.182, 0.6705, 0.2367], ["H", "4e", 0.415, 0.5672, 0.1593], ["Si", "4e", 0.299, 0.7451, 0.9683], ["Si", "4e", 0.4904, 0.1165, 0.7735], ["O", "4e", 0.0053, 0.5697, 0.671], ["O", "4e", 0.1212, 0.1194, 0.4577], ["O", "4e", 0.1441, 0.7098, 0.3374], ["O", "4e", 0.2341, 0.6286, 0.0684], ["O", "4e", 0.306, 0.1508, 0.8214], ["O", "4e", 0.3564, 0.634, 0.5827], ["O", "4e", 0.4659, 0.7107, 0.8731], ["O", "4e", 0.4827, 0.0302, 0.2807]], "relaxed_in": "r²SCAN", "starting_structure": "a measured one from the Crystallography Open Database", "slab": {"atoms": 204, "thickness_A": 23.5, "surface_cell": {"a": 8.45, "b": 10.58, "gamma": 90.0}}}, "values": {"surface_energy_J_per_m2": 0.36, "ionisation_energy_eV": 6.39, "electron_affinity_eV": 0.52, "ionisation_energy_hse06_eV": 7.2, "electron_affinity_hse06_eV": 0.18, "gap_at_face_eV": 5.43, "empty_surface_states_below_conduction_bottom_eV": 0.44, "tensile_surface_stress_averaged_over_directions_N_per_m": 0.5, "outer_atoms_move_out_from_slab_middle_A": {"H": -1.05}}, "ground_state": {"method": "r²SCAN", "program": "dft", "energy_above_hull_meV_per_atom": 0, "magnetic_order": "none"}, "notes_on_the_results": {"notes": ["Relaxing moves H atoms by up to 2.2 Å, so the values are of a face that has rearranged, and may no longer end as it was cut.", "The lowest of the face's empty states lies only 0.96 eV under the vacuum level, and so may reach well outside the face.", "Another cut of this face gives 0.34 J/m²."]}, "run_times": {"this_property": ["The learned potential PET-OMat, first guess at the structure, which DFT may not use (68 atoms): 15 s on 4 vCPUs (Intel Xeon).", "The learned potential PET-OMat, screening and relaxations of candidate slabs, 5 runs: from 7 s (at most 128 atoms) to 20 min (at most 200 atoms, 7 faces) on 16 vCPUs (AMD EPYC), summing to 33 min.", "r²SCAN relaxation in a fixed cell, 10 runs (cell with vacuum): from 40 s (136 atoms, 6 k-points, 12 steps) to 3.8 min (204 atoms, 6 k-points, 8 steps) on 16 vCPUs, summing to 17 min.", "r²SCAN single point, 18 runs: from 5 s (68 atoms, 3×3×3 k-mesh) to 2.1 min (204 atoms, 6 k-points, cell with vacuum) on 16 vCPUs, summing to 12 min.", "r²SCAN single point with band energies, 7 runs: from 5 s (68 atoms, 8 k-points, bands at 1 k-point) to 5.3 min (204 atoms, 6 k-points, bands at 14 k-points, cell with vacuum) on 16 vCPUs, summing to 17 min.", "HSE06 single point (68 atoms, 8 k-points): 28 s on 32 vCPUs (Intel Xeon).", "HSE06 single point, 5 runs (4 k-points, cell with vacuum): from 74 s (68 atoms) to 4.6 min (136 atoms) on 16 vCPUs, summing to 10 min.", "Together these used 24 vCPU-hours.", "These runs were for 5 cuts of its faces together."]}}